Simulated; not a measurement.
{"formula": "Ba2YPuO6", "space_group": "C2/m", "property": "effective masses", "method": {"name": "r²SCAN without spin–orbit coupling or phonons, as the bare bands' conductivity masses, averaged over each edge's carriers at 300 K", "program": "The DFT code and BoltzTraP2 26.3.1"}, "notes": ["A carrier's mass is the harmonic mean over directions.", "The distance to the next band is the least at one k-point, among the states within 0.1 eV of the edge.", "The moments are held in their order, which a real crystal may have lost at 300 K. Another order, even of nearly the same energy, can halve or double a heavy mass.", "Values are capped at 50 mₑ. A heavier mass is only rough, and the interpolation's noise can make it far too light.", "In reality an actinide's 5f bands are much changed by spin–orbit coupling and by correlation, which are left out, so the figures for any edge that is made of them are only a rough guide.", "The remaining notes are on the crystal's structure and ground state.", "A partly filled 5f shell has several states in r²SCAN, and a calculation can end in one that is up to 0.1 eV per atom above the lowest, with another gap and another ranking of the magnetic orders. An order of the 5f electrons can distort a crystal far more here than it really does: in our tests it strained a cubic one by 3.5%.", "r²SCAN puts the filled 5f levels of plutonium too high and the empty ones too low, so the real gap may be much wider than r²SCAN's, as it was by 1.5 to 2 eV in our tests of three dioxides.", "r²SCAN can choose the wrong magnetic order, or give one to a crystal that really has none."], "caution": "Some of these results are doubtful; see the notes after them.", "values": {"electron_mass_mₑ": "over 50", "electron_masses_by_direction_mₑ": {"along b": "over 50", "at 3° from a": "over 50", "at 3° from the normal to the ab plane": "over 50"}, "electron_density_of_states_mass_mₑ": 31, "effective_density_of_conduction_states_at_300_K_per_cm3": 4.2e+21, "distance_to_the_next_conduction_band_of_its_spin_eV": 0.39, "hole_mass_mₑ": 5.5, "hole_masses_by_direction_mₑ": {"along a": 3.4, "along b": 4.0, "normal to the ab plane": "over 50"}, "hole_density_of_states_mass_mₑ": 5.8, "effective_density_of_valence_states_at_300_K_per_cm3": 3.5e+20, "distance_to_the_next_valence_band_of_its_spin_eV": 0.04}, "structure": {"cell": {"a": 10.597, "b": 6.119, "c": 6.168, "beta": 125.54}, "sites": [["Ba", "4i", 0.25, 0, 0.7442], ["Y", "2a", 0, 0, 0], ["Pu", "2d", 0, 0.5, 0.5], ["O", "4i", 0.2572, 0, 0.1891], ["O", "8j", 0.0372, 0.2557, 0.294]], "relaxed_in": "r²SCAN", "starting_structure": "a calculated one from the Alexandria database"}, "ground_state": {"method": "r²SCAN", "program": "dft", "energy_above_hull_meV_per_atom": 0, "magnetic_order": "antiferromagnetic"}, "notes_on_the_results": {"notes": ["Electrons: 290 mₑ along b, 1400 at 3° from a and 3900 at 3° from the normal to the ab plane, with a harmonic mean of 690. Their density-of-states mass, with all bands and valleys, is 30.6 mₑ. At the edge's own wavevector, the next band of its spin lies 0.40 eV higher. Among the states within 0.1 eV of the edge, that vertical distance falls to about 0.39 eV.", "Holes: 3.42 mₑ along a, 3.97 along b and 370 normal to the ab plane, with a harmonic mean of 5.49. Their density-of-states mass, with all bands and valleys, is 5.82 mₑ. At the edge's own wavevector, the next band of its spin lies 0.15 eV lower. Among the states within 0.1 eV of the edge, that vertical distance falls to about 0.04 eV.", "The gap of these bands, 1.34 eV, is well under HSE06's, 3.11, so their edges may be other states than the real ones, or have other shapes.", "The magnetic cell is twice as large as the crystal's primitive cell. That folds the bands, so the next band can be the same one, brought from another wavevector.", "The remaining notes are on the crystal's structure and ground state.", "The crystal's relaxation began in space group I4/m with 10 atoms in the primitive cell, and didn't keep that symmetry.", "The ground state's moments on plutonium are the spins alone, without the orbital moments that spin–orbit coupling brings. The real moments on plutonium, and their order, may be quite different, or they may vanish."], "on_the_method": {"known_error": "We have no test on magnets or on bands as narrow as its electrons' and holes', whose masses depend strongly on the functional, and whose real carriers often hop as small polarons."}}, "run_times": {"this_property": ["r²SCAN single point with band energies, 5 runs (20 atoms, 108 k-points, spin-polarised): from 2.1 min (bands at 1 k-point) to 5.9 min (bands at 320 k-points) on 16 vCPUs (Intel Xeon), summing to 18 min.", "BoltzTraP2, band interpolation and Boltzmann transport (20 atoms, 10 bands, 350 irreducible k-points): 6 s on 4 vCPUs (AMD EPYC).", "Together these used 4.7 vCPU-hours."]}}